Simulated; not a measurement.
{"formula": "Y4Rh3Bi8", "space_group": "P-4m2", "property": "plasma frequency and Fermi velocity", "method": {"name": "r²SCAN+rVV10", "program": "The DFT code and BoltzTraP2 26.3.1", "known_error": "In our tests on 28 metals, its plasma frequencies missed the measured ones by 13% in the median and were mostly too high, most of all in the magnets Fe and FeSn, at 1.7 and 2.6 times the measured."}, "notes": ["BoltzTraP2 interpolated the bands from 900 irreducible k-points. The sums over the Fermi surface are at 300 K, without spin–orbit coupling. The plasma frequency is Drude's, unscreened. All electrons are taken to have one mean free path λ, which isn't calculated. Correlations that make electrons heavier are left out.", "These are the figures of the magnetic order that is given, and can change much with that order.", "The remaining notes are on the crystal's structure and ground state.", "The magnetic orders were compared without spin–orbit coupling, which is strong on Rh, and can change which is lowest."], "caution": "The crystal's structure or ground state is in some doubt; see the notes after the results.", "structure": {"cell": {"a": 4.546, "c": 18.744}, "sites": [["Y", "2g", 0, 0.5, 0.1147], ["Y", "2g", 0, 0.5, 0.6115], ["Rh", "1a", 0, 0, 0], ["Rh", "1b", 0.5, 0.5, 0], ["Rh", "1c", 0.5, 0.5, 0.5], ["Bi", "2e", 0, 0, 0.2521], ["Bi", "2f", 0.5, 0.5, 0.2518], ["Bi", "2g", 0, 0.5, 0.4264], ["Bi", "2g", 0, 0.5, 0.9171]], "relaxed_in": "r²SCAN+rVV10", "starting_structure": "a calculated one from the Alexandria database"}, "values": {"plasma_frequency_eV": 4.04, "rms_fermi_velocity_1e5_m_per_s": 5.08, "resistivity_times_mean_free_path_1e-16_ohm_m2": 17.8, "lowest_plasma_frequency_eV": 1.51, "highest_plasma_frequency_eV": 4.83, "resistivity_times_mean_free_path_along_best_axis_1e-16_ohm_m2": 12.7, "resistivity_times_mean_free_path_along_worst_axis_1e-16_ohm_m2": 91.4, "spin_polarisation_of_current_percent": 12}, "ground_state": {"method": "r²SCAN+rVV10", "program": "dft", "energy_above_hull_meV_per_atom": 76, "magnetic_order": "ferromagnetic", "kind_of_order_is_decided_in_this_method": false}, "notes_on_the_results": {"notes": ["The plasma frequency is 4.83 eV in the ab plane and 1.51 along c, with a root mean square of 4.04.", "The resistivity times λ is 12.7 × 10⁻¹⁶ Ω m² in the ab plane and 91.4 along c, with a harmonic mean of 17.8.", "The mean plasma frequency is 3.02 eV for the majority spin and 2.68 eV for the minority spin, which add in squares. In these sums the two spins have 0.29 and 0.33 states per eV and atom, with root-mean-square velocities of 5.56 and 4.62 × 10⁵ m/s. With one relaxation time, the current's spin polarisation is 12%, in favour of the majority spin.", "The remaining notes are on the crystal's structure and ground state.", "The magnetic order is undecided, since the lowest states are too close to rank with confidence. DFT often gives a metal weak moments that the real one lacks, so this one's may not be real."]}, "run_times": {"this_property": ["r²SCAN+rVV10 single point with band energies, 10 runs (15 atoms, 256 k-points, spin-polarised): from 76 s (bands at 30 k-points) to 5.7 min (bands at 320 k-points) on 16 vCPUs (Intel Xeon), summing to 33 min.", "BoltzTraP2, band interpolation and Boltzmann transport, 5 runs (15 atoms, 19 bands): from 5 s (30 irreducible k-points) to 11 s (900 irreducible k-points) on 4 vCPUs (AMD EPYC), summing to 34 s.", "Together these used 8.9 vCPU-hours."]}}